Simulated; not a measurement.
{"material": "amorphous Ag₁₁Sb₉Te₈₀", "family": "selector and phase-change alloys", "design": {"base": "Te", "second": "Ag", "second_percent": 11, "third": "Sb", "third_percent": 9, "fourth": null, "fourth_percent": 0}, "nominal_atomic_percent": {"Ag": 11.0, "Sb": 9.0, "Te": 80.0}, "method": "One cell of this glass, which learned potentials quenched from the melt and DFT then relaxed. One cell's values scatter about the glass's. The melts were cooled under a load, which was chosen to bring six trial glasses near their measured densities. So fast a quench leaves more disorder than a real glass has, and the composition may really crystallise or unmix. VASP then calculated the cells in r²SCAN+rVV10 at one k-point, without spin. A cell counts as relaxed if no force is over 0.15 eV/Å. A learned potential proposes how the ions follow a strain or a field, and directions in which it slides are pinned. That can leave one cell's modulus a fifth too high. The moduli are Voigt's averages, an upper bound. Neighbours are counted within 0.4 Å of the sum of their covalent radii but not across four-membered rings, and their means are over the atoms. The mean bond length averages each kind of bond's median. The formation energy is from the elements' crystals and molecules, whose runs had their own cutoff and k-meshes, with no correction. The electrons' responses are plain r²SCAN's. The spectrum is of independent electrons on a finer mesh, with the empty bands raised by HSE06's shift. Tauc's line is fitted where α is 100,000 to 400,000 per cm. The index is at 1550 nm, from that spectrum alone. The index leaves out the defects' absorption, below the Tauc gap or under 0.25 eV in r²SCAN. A nearly gapless cell's index can be a fifth from the others'.", "check_against_measurements": {"summary": "Against measurements on chalcogenide films and glasses, this method's mean error, and its root-mean-square error in a change, were: density 3% low and 4% (32 cases, and 1 with no value); Young's modulus 14% low and 20% (32 cases); index 7% high and 11% (18 cases); dielectric constant κ 4% high and 24% (8 cases, and 2 with no value); Tauc gap 22% low and 29% (27 cases). Over amorphous materials of all sorts, they were 1% high and 2% for 50 bond lengths, and 1% high and 13% for 53 coordination numbers. Between like materials the Tauc gap did no better than predicting no change. There were too few cases to judge dielectric constant κ. No formation energy or thermal conductivity was compared.", "properties": {"density": {"bar": "met", "least_change_taken_as_resolved": "10%"}, "Young's modulus": {"bar": "missed, with an error in a change of 20%, against a bar of 13% and 44% for predicting no change", "least_change_taken_as_resolved": "22%"}, "refractive index": {"bar": "missed, with an error in a change of 11%, against a bar of 3.5% and 22% for predicting no change", "least_change_taken_as_resolved": "13%"}, "mean bond length": {"bar": "missed, with an error in a change of 2.7% among films, against a bar of 2% and 22% for predicting no change", "least_change_taken_as_resolved": "4%"}, "mean coordination number": {"bar": "missed, with an error in a change of 13% (15% among films), against a bar of 10% and 69% for predicting no change", "least_change_taken_as_resolved": "17%"}}, "failed": {"Tauc gap, between like materials": "an error in a change of 29%, against a bar of 9% and 24% for predicting no change"}}, "atoms_in_the_cell": {"Ag": 11, "Sb": 9, "Te": 80}, "density_g_per_cm3": 6.134, "youngs_modulus_gpa": 22.491, "mean_coordination": 2.94, "mean_bond_length_angstrom": 2.876, "formation_energy_ev_per_atom": 0.071, "refractive_index": 5.166, "bulk_modulus_gpa": 19.572, "shear_modulus_gpa": 8.594, "hse06_gap_between_levels_at_gamma_ev": 0.31, "failures": ["It gave no response to a field. Its gap in r²SCAN is under 0.25 eV, which is too narrow for a finite field."], "structure_from_the_learned_potential": {"cubic_cell_side_angstrom": 14.692, "positions_angstrom": {"Ag": [[1.54, 5.629, 7.455], [0.236, 8.871, 11.324], [4.669, 11.749, 9.65], [6.315, 1.837, 12.0], [4.592, 11.102, 3.957], [10.135, 0.444, 0.445], [0.598, 2.61, 7.377], [8.456, 10.247, 11.772], [6.835, 11.652, 6.178], [5.247, 3.309, 9.715], [9.826, 0.031, 10.599]], "Sb": [[4.987, 7.425, 9.359], [7.098, 7.641, 4.828], [2.868, 2.626, 4.294], [2.931, 9.77, 12.509], [11.095, 12.513, 3.674], [2.111, 14.165, 4.187], [1.398, 0.502, 13.117], [11.146, 4.897, 0.77], [3.185, 9.334, 5.566]], "Te": [[2.676, 3.805, 1.104], [14.616, 3.086, 4.688], [14.403, 6.406, 12.265], [0.248, 6.257, 1.827], [1.826, 11.392, 3.401], [13.413, 5.7, 6.958], [12.086, 11.466, 7.505], [5.826, 5.508, 1.799], [8.267, 6.351, 8.529], [4.783, 1.869, 1.141], [9.806, 11.765, 14.65], [1.358, 5.169, 10.227], [1.942, 1.276, 10.397], [13.315, 8.395, 7.756], [10.387, 5.647, 12.782], [10.241, 14.194, 6.284], [8.324, 0.102, 12.936], [9.776, 10.74, 6.001], [7.09, 12.34, 13.308], [10.412, 11.953, 10.488], [3.391, 2.103, 7.026], [4.113, 14.183, 13.138], [2.534, 10.827, 7.93], [12.042, 10.806, 1.537], [12.222, 1.202, 13.355], [6.014, 14.262, 5.685], [9.089, 2.877, 1.485], [12.41, 0.464, 9.299], [11.431, 7.599, 3.566], [7.962, 3.958, 10.207], [10.254, 8.516, 13.328], [3.008, 12.857, 0.728], [9.891, 4.459, 5.562], [4.363, 4.78, 7.524], [13.907, 14.55, 5.259], [11.149, 3.092, 3.496], [11.88, 4.64, 9.08], [10.107, 7.922, 5.992], [4.506, 10.522, 0.153], [12.02, 7.909, 10.412], [0.487, 9.984, 14.242], [5.933, 7.648, 14.496], [3.278, 6.848, 13.709], [12.365, 0.092, 2.384], [5.727, 9.511, 11.143], [2.174, 3.188, 13.1], [5.768, 9.112, 6.948], [7.256, 10.264, 3.662], [8.735, 9.012, 1.001], [6.954, 4.324, 6.151], [5.195, 0.577, 9.873], [7.307, 5.882, 12.324], [7.754, 0.187, 8.64], [1.808, 5.285, 4.672], [4.532, 5.414, 11.493], [0.202, 14.38, 7.898], [4.944, 13.742, 3.106], [11.179, 2.337, 7.493], [7.33, 12.16, 8.915], [8.694, 13.332, 2.229], [8.424, 0.645, 4.549], [4.43, 7.114, 3.683], [6.544, 3.442, 14.201], [14.335, 8.554, 4.942], [14.058, 12.962, 1.101], [1.159, 0.631, 1.509], [2.207, 8.124, 9.056], [13.0, 7.326, 0.194], [13.821, 11.408, 5.222], [12.725, 12.098, 12.062], [9.479, 8.778, 9.42], [13.366, 3.288, 0.02], [3.098, 13.65, 6.933], [8.914, 6.543, 2.452], [5.886, 3.116, 3.733], [14.585, 11.261, 10.127], [2.103, 8.507, 1.354], [10.406, 2.658, 11.65], [2.425, 12.465, 11.359], [14.268, 2.931, 9.989]]}}, "structure_relaxed_by_dft": {"cubic_cell_side_angstrom": 15.01, "positions_angstrom": {"Ag": [[1.537, 5.83, 7.669], [0.378, 8.736, 11.234], [4.375, 11.811, 10.063], [6.071, 1.744, 12.47], [4.88, 11.361, 3.966], [10.179, 0.493, 0.232], [0.722, 2.586, 7.648], [8.517, 11.002, 10.958], [6.914, 11.895, 6.331], [5.476, 3.503, 10.25], [10.01, 0.157, 10.766]], "Sb": [[4.968, 7.675, 9.713], [7.386, 7.982, 5.145], [2.746, 2.824, 4.43], [3.039, 9.799, 13.069], [11.231, 12.649, 3.445], [2.432, 14.442, 4.331], [1.415, 0.571, 13.551], [11.28, 4.942, 0.751], [3.55, 9.685, 5.769]], "Te": [[2.665, 3.939, 1.146], [14.846, 3.018, 5.0], [14.922, 6.401, 12.417], [0.167, 6.153, 1.831], [2.145, 11.657, 3.685], [13.703, 5.964, 7.136], [12.55, 11.896, 7.629], [6.074, 5.769, 1.947], [8.281, 5.98, 8.194], [4.942, 2.077, 1.157], [10.211, 11.909, 14.559], [1.528, 4.996, 10.337], [1.7, 0.85, 10.653], [13.374, 8.697, 7.984], [10.611, 6.0, 13.023], [10.366, 14.746, 6.456], [8.342, 0.124, 13.03], [10.029, 11.327, 6.627], [7.575, 12.513, 13.178], [10.891, 12.498, 10.609], [3.48, 2.244, 7.165], [4.14, 14.616, 13.458], [2.581, 11.292, 7.932], [12.343, 11.024, 1.444], [12.388, 1.173, 13.599], [6.385, 14.532, 5.697], [9.247, 2.904, 1.333], [12.489, 0.58, 9.222], [11.605, 8.194, 4.045], [8.234, 4.171, 10.373], [10.43, 8.797, 13.63], [3.288, 13.094, 0.72], [9.93, 4.55, 5.223], [4.619, 4.7, 7.858], [14.235, 0.073, 5.214], [11.318, 3.046, 3.334], [12.282, 4.786, 9.198], [10.315, 8.502, 6.573], [4.77, 10.79, 0.165], [12.076, 8.271, 10.442], [0.67, 9.964, 14.928], [6.421, 7.852, 14.998], [3.521, 7.001, 14.239], [12.723, 14.91, 2.427], [5.679, 9.704, 11.508], [2.122, 3.309, 13.527], [5.989, 9.39, 7.314], [7.522, 10.515, 3.878], [9.004, 8.808, 1.069], [7.1, 3.961, 6.521], [4.942, 0.814, 10.134], [7.692, 5.988, 12.527], [7.606, 0.217, 9.074], [1.827, 5.473, 4.866], [4.651, 5.7, 11.917], [14.929, 14.68, 7.953], [5.158, 14.039, 3.14], [11.382, 2.544, 7.551], [6.95, 12.545, 9.117], [8.983, 13.404, 1.752], [8.701, 0.433, 4.332], [4.807, 7.116, 4.04], [6.595, 3.61, 14.435], [14.28, 9.002, 4.844], [14.657, 13.22, 1.313], [1.259, 0.59, 1.643], [2.295, 8.374, 9.06], [13.474, 7.229, 14.974], [14.01, 11.776, 5.197], [12.902, 12.188, 12.476], [9.326, 8.626, 9.724], [13.48, 3.416, 14.78], [3.462, 13.892, 7.052], [9.193, 6.532, 3.013], [5.792, 3.144, 3.665], [14.938, 11.344, 10.668], [2.062, 8.436, 1.677], [10.735, 2.657, 11.816], [2.254, 12.567, 11.816], [14.666, 2.934, 10.214]]}}, "run_times": ["melt and quench on the learned potential PET-MAD-S 1.6 (with VASP's single points, to correct its pressure), 6 runs (100 atoms): 6,857 to 6,948 s each on 4 vCPUs (AMD EPYC).", "r²SCAN+rVV10 relaxation in VASP, 6 runs (100 atoms): 995 to 4,646 s each on 16 vCPUs (AMD EPYC, Intel Xeon).", "r²SCAN response to a field in VASP, with no result, 3 runs: 138 to 197 s each on 16 vCPUs (AMD EPYC).", "r²SCAN+rVV10 elastic constants in VASP, 6 runs (100 atoms): 981 to 3,674 s each on 16 vCPUs (AMD EPYC, Intel Xeon).", "HSE06 levels in VASP, 4 runs (100 atoms): 334 to 435 s each on 16 vCPUs (AMD EPYC).", "r²SCAN optical spectrum in VASP, 4 runs (100 atoms): 877 to 1,155 s each on 16 vCPUs (AMD EPYC).", "r²SCAN response to a field in VASP (100 atoms): 13,570 s on 16 vCPUs (AMD EPYC)."]}